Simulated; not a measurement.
{"formula": "SrTaO2N", "space_group": "I4/mcm", "property": "refractive index and optical absorption", "method": {"name": "r²SCAN by independent particles, moved to HSE06's gap, without excitons, local fields, phonons or spin–orbit coupling", "program": "dft", "known_error": "In our tests on 54 crystals with direct gaps over 1.2 eV, it missed the refractive index measured below the gap by 3% on average, while Abbe numbers were about a quarter too high, and absorption near the edge was often only half the measured."}, "notes": ["The onsets share the error of HSE06's gap. In our tests on 25 oxides of early transition metals to which it gave 2 to 4 eV, HSE06 missed the measured gap, mostly an edge of absorption, by 0.4 eV on average, and was usually too wide.", "The remaining notes are on the crystal's structure and ground state.", "A real form can lie above another if it is made at high pressure or temperature. DFT can also misrank two forms, as r²SCAN puts rutile above anatase, and hcp Co above bcc.", "The gap in r²SCAN is typically 20 to 30% too narrow, by our tests."], "caution": "Some of these results are doubtful; see the notes after them.", "values": {"refractive_index_at_long_wavelengths": 2.52, "electronic_permittivity": 6.33, "refractive_index_at_589_nm": 2.83, "refractive_index_at_589_nm_by_polarisation": {"across c": 2.48, "along c": 3.42}, "birefringence_at_long_wavelengths": 0.67, "birefringence_at_589_nm": 0.934, "abbe_number": null, "onset_of_direct_absorption_at_1_per_μm_eV": 2.2, "onset_above_band_gap_eV": 0.16, "onset_of_direct_absorption_at_10_per_μm_eV": 2.61, "direct_absorption_at_589_nm_per_μm": 0.009, "efficiency_of_an_ideal_solar_cell_0.5_μm_thick_by_direct_absorption_percent": 16.9}, "structure": {"cell": {"a": 5.622, "c": 8.19}, "sites": [["Sr", "4b", 0, 0.5, 0.25], ["Ta", "4c", 0, 0, 0], ["O", "8h", 0.2026, 0.7026, 0], ["N", "4a", 0, 0, 0.25]], "relaxed_in": "r²SCAN", "starting_structure": "a calculated one from the Materials Project"}, "ground_state": {"method": "r²SCAN", "program": "dft", "energy_above_hull_meV_per_atom": 48, "magnetic_order": "none"}, "notes_on_the_results": {"notes": ["Every transition is moved up by 0.85 eV, which makes the least direct gap 2.05 eV, as in HSE06. That is also its band gap, to within 0.02 eV.", "The transition across r²SCAN's least direct gap, at Γ, is forbidden or nearly so: its Kane energy 2|p|²/m is under 0.01 eV. The first transition at that point whose mean Kane energy is 1 eV or more lies 0.50 eV higher.", "Some polarisation reaches 1 per μm at 2.17 eV, and at 2.52 eV all of them do, a spread of 0.34 eV. By axis, it is first reached at 2.17 eV across c and 2.52 eV along c.", "Up to 9 eV, the mean ε₂, smoothed, has peaks of 5.1 at 3.2 eV, 5.8 at 5.3 eV and 4.4 at 7.9 eV.", "Light of 589 nm lies above the direct gap, so the index there is the real part of a complex one, which we haven't tested and which can change fast with the wavelength. The mean index rises by 0.4460 from 656 to 486 nm, for an Abbe number of 4.1, which doesn't count, since the crystal absorbs at or near those wavelengths.", "Sunlight (AM1.5G) offers 13.7 mA/cm² above the band gap of 2.04 eV, of which a film 500 nm thick on a mirror, with no reflection at its front, absorbs 10.6. With only the radiative loss of a perfect absorber with that gap, a film's efficiency would be 16.9%.", "Spin–orbit coupling, which is left out, narrows the least direct gap by 0.12 eV, and may move the onsets by as much.", "The remaining notes are on the crystal's structure and ground state.", "The crystal lies 48 meV per atom above another structure of this formula, one from the Materials Project in space group Pmc2_1."]}, "run_times": {"this_property": ["HSE06 single point with band energies (10 atoms, 5×5×5 k-mesh, bands at 4 k-points): 37 s on 16 vCPUs (AMD EPYC).", "r²SCAN single point with independent-particle optics, 2 runs (10 atoms, 5×5×5 k-mesh): 13 s (1 k-point for the optics, 34 empty bands) and 2.6 min (50 empty bands) on 4 vCPUs (Intel Xeon).", "Together these used 21 vCPU-minutes."]}}